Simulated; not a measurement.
{"formula": "Ba2CuGeSi2", "space_group": "Fmmm", "property": "orbital make-up of the electronic states", "method": {"name": "r²SCAN, with Löwdin's projections of the states", "program": "our DFT code", "known_error": "In our tests on 61 crystals, our DFT code and VASP agreed within 0.05 eV on a centre and 1 point on a share nine times in ten, but another choice of orbitals often changes a share by 10 to 60% of itself, and typically moves a centre by 0.1 eV, or by 0.3 for an early metal's d and 0.7 for a metal's p."}, "notes": ["Our DFT code projects the states on free atoms' orbitals, made orthogonal by Löwdin's method, and our own script averages over energy, so counts and shares are approximate.", "A shell's centre is the mean energy of the middle 80% of its filled states, over all its element's atoms, and its marks are the means around their 10% and 90% points. Its count includes its share of the bonds, so a formally empty shell has one too.", "Energies are from the Fermi level, and states are counted down to −12 eV, or −17 for Ba 5p, Ge 4s, Ge 4p and Si 3p. A shell may have gaps between its marks, so its centre is a mean and needn't be a level. Weight in a distant band can pull a mark far out, and the centre too.", "Densities of states are of both spins, and are converged to about 5%, except beside narrow peaks and in dips. Those at the Fermi level are averaged over about 0.1 eV, so beside a steep edge they take in its tail.", "The rest of the states lies in shells that aren't named, such as most elements' outer s, or in no orbital, as between the atoms. Most metals' empty p shells aren't projected on, so their neighbours' counts and shares take in part of that weight.", "The empty d shell of Ba is projected on for the shares, and not for the counts.", "The d shell of Ba is wide enough to take in part of the neighbours' states, so its weight at the Fermi level can be too high.", "These states are calculated without spin–orbit coupling, which would split Ba 5p."], "values": {"filled_shells": {"Ba 5p": {"electrons_per_atom": 6.0, "centre_eV": -13.65, "lower_mark_eV": -14.0, "upper_mark_eV": -12.9}, "Cu 3d": {"electrons_per_atom": 9.8, "centre_eV": -3.12, "lower_mark_eV": -3.7, "upper_mark_eV": -2.3}, "Ge 4s": {"electrons_per_atom": 1.5, "centre_eV": -8.51, "lower_mark_eV": -10.3, "upper_mark_eV": -4.0}, "Ge 4p": {"electrons_per_atom": 3.5, "centre_eV": -2.5, "lower_mark_eV": -6.9, "upper_mark_eV": -0.7}, "Si 3p": {"electrons_per_atom": 3.4, "centre_eV": -2.56, "lower_mark_eV": -7.1, "upper_mark_eV": -0.6}}, "states_at_the_fermi_level_per_eV_per_atom": 0.16, "mean_states_per_eV_per_atom_in_ranges_from_the_fermi_level": {"−1.5 to 0 eV": 0.5, "−0.3 to 0 eV": 0.17, "0 to 0.3 eV": 0.27, "0 to 1.5 eV": 0.35}, "shares_at_the_fermi_level_percent": {"Ba 5d": 43, "Si 3p": 35, "Ge 4p": 9, "Cu 3d": 3, "Ge 4s": 1, "the rest": 9}, "states_at_the_fermi_level_per_eV_per_atom_of_its_element": {"Ba 5d": 0.2, "Cu 3d": 0.027, "Ge 4s": 0.009, "Ge 4p": 0.087, "Si 3p": 0.16}}, "structure": {"cell": {"a": 8.423, "b": 10.049, "c": 14.591}, "sites": [["Ba", "8f", 0.25, 0.25, 0.25], ["Ba", "8h", 0, 0.2428, 0], ["Cu", "8i", 0, 0, 0.3382], ["Ge", "8i", 0, 0, 0.1671], ["Si", "16n", 0.2447, 0, 0.418]], "relaxed_in": "r²SCAN", "starting_structure": "a calculated one from the Open Quantum Materials Database"}, "ground_state": {"method": "r²SCAN", "program": "our DFT code", "energy_above_hull_meV_per_atom": 1, "magnetic_order": "none"}, "notes_on_the_results": {"notes": ["Within 1.5 eV of the Fermi level the density of states, per eV and atom and averaged over about 0.1 eV, is highest (1.03) at the lower end of that range. Within 1.5 eV of the Fermi level it is lowest (0.14) at −0.05 eV."]}, "run_times": {"this_property": ["Our DFT code, r²SCAN single point with density of states, 2 runs (12 atoms, 6×6×6 k-mesh, 11×11×11 k-mesh for the density of states): 40 to 52 s each on 16 vCPUs (AMD EPYC).", "Of these, the runs added for the analysis of the shells (methods run: r²SCAN) used 14 vCPU-minutes.", "Of these, the runs added for the analysis of the Fermi level (methods run: r²SCAN) used 11 vCPU-minutes.", "A calculation may also rest on runs that weren't added for it."]}}